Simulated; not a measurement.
{"formula": "LaMgAl", "space_group": "P-62m", "property": "orbital make-up of the electronic states", "method": {"name": "r²SCAN, with Löwdin's projections of the states", "program": "our DFT code", "known_error": "In our tests on 61 crystals, our DFT code and VASP agreed within 0.05 eV on a centre and 1 point on a share nine times in ten, but another choice of orbitals often changes a share by 10 to 60% of itself, and typically moves a centre by 0.1 eV, or by 0.3 for an early metal's d and 0.7 for a metal's p."}, "notes": ["Our DFT code projects the states on free atoms' orbitals, made orthogonal by Löwdin's method, and our own script averages over energy, so counts and shares are approximate.", "A shell's centre is the mean energy of the middle 80% of its filled states, over all its element's atoms, and its marks are the means around their 10% and 90% points. Its count includes its share of the bonds, so a formally empty shell has one too.", "Energies are from the Fermi level, and states are counted down to −12 eV, or −17 for La 5d and Al 3p. A shell may have gaps between its marks, so its centre is a mean and needn't be a level. Weight in a distant band can pull a mark far out, and the centre too.", "Densities of states are of both spins, and are converged to about 5%, except beside narrow peaks and in dips. Those at the Fermi level are averaged over about 0.1 eV, so beside a steep edge they take in its tail.", "The rest of the states lies in shells that aren't named, such as most elements' outer s, or in no orbital, as between the atoms. Most metals' empty p shells aren't projected on, so their neighbours' counts and shares take in part of that weight.", "The d shell of La is wide enough to take in part of the neighbours' states, so its weight in the filled states and at the Fermi level can be too high.", "The f shell of La is empty in the free atom, so its count is mixed in from other states, and its weight in the filled states and at the Fermi level depends much on the projection."], "caution": "The crystal's structure or ground state is in some doubt; see the notes after the results.", "values": {"filled_shells": {"La 5d": {"electrons_per_atom": 2.3, "centre_eV": -1.61, "lower_mark_eV": -4.5, "upper_mark_eV": -0.4}, "La 4f": {"electrons_per_atom": 0.1, "centre_eV": -1.02, "lower_mark_eV": -3.0, "upper_mark_eV": -0.3}, "Al 3p": {"electrons_per_atom": 2.8, "centre_eV": -1.46, "lower_mark_eV": -3.3, "upper_mark_eV": -0.4}}, "states_at_the_fermi_level_per_eV_per_atom": 0.25, "mean_states_per_eV_per_atom_in_ranges_from_the_fermi_level": {"−1.5 to 0 eV": 0.79, "−0.3 to 0 eV": 0.32, "0 to 0.3 eV": 0.46, "0 to 1.5 eV": 0.72}, "shares_at_the_fermi_level_percent": {"La 5d": 53, "Al 3p": 29, "La 4f": 5, "the rest": 13}, "states_at_the_fermi_level_per_eV_per_atom_of_its_element": {"La 5d": 0.39, "La 4f": 0.037, "Al 3p": 0.21}}, "structure": {"cell": {"a": 7.674, "c": 4.742}, "sites": [["La", "3f", 0.429, 0, 0], ["Mg", "3g", 0.7607, 0, 0.5], ["Al", "1a", 0, 0, 0], ["Al", "2d", "1/3", "2/3", 0.5]], "relaxed_in": "r²SCAN", "starting_structure": "a calculated one from the Open Quantum Materials Database"}, "ground_state": {"method": "r²SCAN", "program": "our DFT code", "energy_above_hull_meV_per_atom": 8, "magnetic_order": "none"}, "notes_on_the_results": {"notes": ["Within 1.5 eV of the Fermi level the density of states, per eV and atom and averaged over about 0.1 eV, is highest (1.09) at −0.80 eV. It stays above half of that from −1.53 to −0.28 eV, which reaches beyond those 1.5 eV. Within 1.5 eV of the Fermi level it is lowest (0.20) at −0.05 eV.", "The remaining notes are on the crystal's structure and ground state.", "Learned potentials relaxed some other structures of this formula and put them higher, and DFT didn't calculate them, so one may still be lower."]}, "run_times": {"this_property": ["Our DFT code, r²SCAN single point with density of states (9 atoms, 288 k-points, 1,400-point k-mesh for the density of states): 46 s on 16 vCPUs (Intel Xeon)."]}}